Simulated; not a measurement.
{"formula": "Na2TeCl6", "space_group": "R-3", "property": "spin–orbit splittings at the band edges", "method": {"name": "r²SCAN with spin–orbit coupling", "program": "dft", "known_error": "In our tests on 11 semiconductors with no atom heavier than tellurium, r²SCAN's split-off energies were typically 5% under the measured ones (in Carrier and Wei, arXiv:cond-mat/0403409), while its gaps are usually too narrow, and its spin splittings have had only one test against measurement (Sakano et al., arXiv:1205.3005)."}, "notes": ["The bands, and so the gap, were made self-consistent with spin–orbit coupling, with no atom moved.", "The crystal has an inversion, which with time reversal keeps every level twofold, so no band's spins are split.", "Coordinates of k are in the reciprocal axes of the conventional cell.", "The remaining notes are on the crystal's structure and ground state.", "The gap of a halide in r²SCAN+rVV10 is typically 25 to 35% too narrow, by our tests.", "With spin–orbit coupling a gap in r²SCAN+rVV10 is usually too narrow, so it needn't be nearer the real one than the gap without."], "structure": {"cell": {"a": 6.859, "c": 17.353}, "sites": [["Na", "6c", 0, 0, 0.3251], ["Te", "3a", 0, 0, 0], ["Cl", "18f", 0.0156, 0.3158, 0.0833]], "relaxed_in": "r²SCAN+rVV10", "starting_structure": "a calculated one, made by putting other elements into a structure from the Materials Project or the Crystallography Open Database and relaxing it with the learned potential PET-OMat"}, "values": {"r²SCAN_gap_without_the_coupling_eV": 3.32, "r²SCAN_gap_with_the_coupling_eV": 2.97, "valence_top_at": "zone-boundary point k = (0, 0, 1.5)", "conduction_bottom_at": "Γ", "valence_spin_splitting_meV": 0, "valence_spin_splitting_coefficient_α_eV_Å": 0, "conduction_spin_splitting_meV": 0, "conduction_spin_splitting_coefficient_α_eV_Å": 0}, "ground_state": {"method": "r²SCAN+rVV10", "program": "dft", "energy_above_hull_meV_per_atom": 7, "magnetic_order": "none"}, "notes_on_the_results": {"notes": ["Without the coupling, the conduction edge at the zone-boundary point k = (0.5, 0, 0.5) has three levels within 459 meV. With it, the second pair of levels there lies 595 meV higher than the first, and the third 863 meV higher. The closest fit to one threefold level has a split-off energy of 653 meV. That doesn't count as a value, since levels so far apart may be unrelated, and fit by chance.", "Without the coupling, the valence edge isn't a threefold level that lies clear of the other bands, so it gets no split-off energy."]}, "run_times": {"this_property": ["r²SCAN single point, 2 runs (9 atoms): 8 s (50 k-points) and 11 s (196 k-points) on 4 vCPUs.", "r²SCAN single point with band energies, 2 runs (9 atoms, 50 k-points): 9 s (bands at 41 k-points) and 9 s (bands at 17 k-points) on 4 vCPUs.", "r²SCAN+SOC single point with band energies (9 atoms, 50 k-points, with a search for the band edges over many further k-points): 9 s on 16 vCPUs (AMD EPYC).", "Together these used 4.9 vCPU-minutes."]}}